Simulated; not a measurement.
{"formula": "BaSr3F8", "space_group": "Pm-3m", "property": "doping limits", "method": {"name": "r²SCAN supercells of the charged native defects, at one k-point, corrected for their size, and set against HSE06's band edges", "program": "VASP 6.6.1, with our DFT code for the band edges and the permittivity, and pydefect 0.10.1 for the correction", "known_error": "Where two crystals' limits differed by 0.75 eV or more, the one with the lower value had reached the higher measured carrier density in 26 of 26 p-type pairs, mostly against three oxides, and 36 of 47 n-type ones, and in wide gaps the limits can be too hopeful by 0.7 eV or more."}, "notes": ["The limits are from vacancies of Ba, Sr and F; interstitial Ba, Sr and F; the antisites F on Ba, F on Sr, Ba on F and Sr on F. Net charges are in brackets, with any spin. With its electrons paired, each is taken at its usual charges, or, if it has none, at growing charges of both signs, up to one that is too great for it, and beyond 4 only as far as its ions' full charges lead. Unpaired electrons are tried where one of those states has a level for them. A listed state needn't be the defect's stable one anywhere in the gap, and at a high charge may include carriers that the host traps beside it. The supercell has 48 atoms, and its images lie 10.2 Å apart. There, at one mean-value k-point, away from Γ, VASP relaxed 62 defect structures with PBEsol, and then, with r²SCAN, each defect's best at each charge that it held. A relaxation stops, often at its first step in the second functional, once it is predicted to gain under 4 meV more in the first or 8 meV in the second, and that gain is counted. One that runs out of steps may have up to 50 meV left. The size correction (after Kumagai and Oba) uses a static permittivity of 7.0.", "A limit is the Fermi level at which the first of these native defects costs nothing, and says nothing of whether a dopant dissolves or is shallow. The growth may be as rich in F as the element is at 0 K, and isn't limited by the hot gas.", "The remaining notes are on the crystal's structure and ground state.", "The gap of a halide in r²SCAN is typically 25 to 35% too narrow, by our tests."], "caution": "Some of these results are doubtful; see the notes after them.", "structure": {"cell": {"a": 5.894}, "sites": [["Ba", "1a", 0, 0, 0], ["Sr", "3c", 0, 0.5, 0.5], ["F", "8g", 0.2574, 0.2574, 0.2574]], "relaxed_in": "r²SCAN", "starting_structure": "a calculated one from the Alexandria database"}, "values": {"host_band_gap_eV": 8.62, "p_type_limit_above_valence_band_eV": 0.06, "n_type_limit_below_conduction_band_eV": 0.33, "growth_for_these_limits": "the best for each doping", "are_only_lower_bounds": true}, "ground_state": {"method": "r²SCAN", "program": "our DFT code", "energy_above_hull_meV_per_atom": 14, "magnetic_order": "none"}, "notes_on_the_results": {"notes": ["Aligned by the mean electrostatic potential, HSE06's valence-band top lies 1.02 eV below r²SCAN's, and its conduction-band bottom 0.39 eV above r²SCAN's, whose gap is 7.22 eV with the supercell's settings. The chemical potentials are bounded by the crystal's competing phases, calculated in our DFT code with r²SCAN at 0 K. Any lower form of its own formula is ignored. These energies put the crystal 14 meV per atom above its competing phases of other formulas, which is within the functional's error, so it is taken as level with them, which narrows the chemical potentials' range or fixes them.", "p-type limit: 0.06 eV, counted from the valence-band top into the gap. With the Fermi level there, the F vacancy (+) costs nothing. This is with chemical potentials, counted from the elements at 0 K, of −12.51 eV for Ba, −12.69 eV for Sr and −0.02 eV for F, in equilibrium with solid BaF₂ from the Materials Project, solid SrF₂ from the Materials Project and solid BaF₄ from OQMD. The limit depends on how stable solid BaF₄ really is, for which only a predicted structure was used.", "In that growth, with the Fermi level at the valence-band top, the formation energies, in the order in which the donors would pin it, are −0.06 eV for the F vacancy (+), 0.11 eV for interstitial F (+), 1.27 eV for interstitial Sr (2+), 2.02 eV for Sr on F (3+), 3.21 eV for Ba on F (3+), 2.78 eV for interstitial Ba (2+), 7.80 eV for Sr on F (2+, spin 1/2), 9.01 eV for Ba on F (2+, spin 1/2), 4.75 eV for F on Ba (+), 10.30 eV for interstitial Ba (+, spin 1/2), 14.71 eV for Sr on F (+) and 15.93 eV for Ba on F (+). Around the F vacancy (+), its 3 nearest Sr (at first 2.53 Å away) move about 0.2 Å outwards, its nearest Ba (at first 2.63 Å away) moves about 0.1 Å outwards, and its 6 nearest F (at first 2.86 to 3.03 Å away) move about 0.2 Å inwards.", "n-type limit: 0.33 eV, counted from the conduction-band bottom into the gap. With the Fermi level there, interstitial F (−) costs nothing. This is with chemical potentials, counted from the elements at 0 K, of 0.00 eV for Ba, −0.17 eV for Sr and −6.28 eV for F, in equilibrium with elemental Ba, solid BaF₂ from the Materials Project and solid SrF₂ from the Materials Project.", "In that growth, with the Fermi level at the conduction-band bottom, the formation energies, in the order in which the acceptors would pin it, are −0.33 eV for interstitial F (−), 0.19 eV for the F vacancy (−), 0.56 eV for the Sr vacancy (2−), 0.81 eV for the Ba vacancy (2−), 1.33 eV for F on Sr (3−), 2.29 eV for F on Ba (3−), 2.85 eV for Sr on F (2−, spin 1/2), 3.11 eV for Ba on F (2−, spin 1/2), 5.04 eV for Ba on F (3−), 6.38 eV for Sr on F (3−, spin 1), 3.20 eV for Ba on F (−, spin 1), 6.81 eV for F on Sr (2−, spin 1/2), 7.26 eV for F on Ba (2−, spin 1/2), 7.34 eV for the Sr vacancy (−, spin 1/2), 7.39 eV for the Ba vacancy (−, spin 1/2), 13.78 eV for F on Ba (−) and 13.88 eV for F on Sr (−). Where a defect costs more at a greater charge, by these energies it never takes that charge with the Fermi level in the gap. For a lower form of Ba on F (3−) and Sr on F (−) there is only a rough estimate from PBEsol, by which each would pin the Fermi level later. Interstitial F (−) has 8 F at 2.71 Å, 4 Sr at 2.81 Å and 2 Ba at 2.83 Å.", "HSE06 often falls short in a gap this wide. DD-RSH-CAM, a hybrid whose exact exchange follows the crystal's screening in r²SCAN, puts the band edges 12.5 eV apart, by our DFT code and without spin–orbit coupling. With its edges in place of HSE06's, the same defects would give a p-type limit of 2.92 eV and an n-type limit of 1.32 eV. That can't be trusted across so large a difference, but the limits from HSE06 are probably too hopeful.", "F on Ba (3+), F on Ba (2+) and F on Sr (+) are left out, since each doesn't hold that charge here, and takes electrons from the valence band or from distant atoms. Whether a defect holds a charge was tested only in PBEsol or r²SCAN, so a state that is left out might be held with the Fermi level between r²SCAN's band edge and HSE06's. The p-type limit lies beyond r²SCAN's own band edge, so such a state could pin the Fermi level sooner. A hole or an electron in a wide orbital that is made of a band's own states is taken to move with that band's edge from r²SCAN to HSE06. The formation energies above include that change, which is 2.04 eV for F on Ba (+) and 0.77 eV for Sr on F (3−, spin 1).", "A self-trapped hole in the perfect crystal, which isn't counted here, costs nothing with the Fermi level 1.59 eV above the valence-band top, so by this method it pins the Fermi level there first."]}, "run_times": {"this_property": ["Our DFT code, r²SCAN single point (12 atoms, 54 k-points): 6 s on 4 vCPUs (AMD EPYC).", "Our DFT code, HSE06 single point (12 atoms, 32 k-points): 12 s on 16 vCPUs (AMD EPYC).", "Our DFT code, r²SCAN single point with band energies (12 atoms, 5×5×5 k-mesh, bands at 4 k-points): 7 s on 4 vCPUs (AMD EPYC).", "Our DFT code, r²SCAN DFPT Γ-point phonons, permittivity and Born charges with their ground state (12 atoms, 54 k-points, further k-points of its own for the field's response): 15 s on 16 vCPUs (AMD EPYC).", "pydefect, finite-size charge corrections, 93 runs: 1 to 4 s each on 4 vCPUs (AMD EPYC), summing to 3.7 min.", "Our DFT code, r²SCAN DFPT permittivity and Born charges with their ground state (12 atoms, 54 k-points, further k-points of its own for the field's response): 18 s on 4 vCPUs (AMD EPYC).", "Our DFT code, RPA@r²SCAN dielectric matrix at one q-point with its ground state (12 atoms, 4 k-points, 854 empty bands, 150 eV screening cutoff): 18 s on 16 vCPUs (Intel Xeon).", "Our DFT code, DD-RSH-CAM single point (12 atoms, 32 k-points): 20 s on 16 vCPUs (Intel Xeon).", "Its runs, timed or not, include those on the perfect crystal, and any on an element, but not those behind its hull of competing phases."]}}